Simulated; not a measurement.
{"formula": "Mg2(PO4)(OH)·3H2O", "space_group": "P2_1/c", "property": "spin–orbit splittings at the band edges", "method": {"name": "r²SCAN with spin–orbit coupling", "program": "dft", "known_error": "In our tests on 11 semiconductors with no atom heavier than tellurium, r²SCAN's split-off energies were typically 5% under the measured ones (in Carrier and Wei, arXiv:cond-mat/0403409), while its gaps are usually too narrow, and its spin splittings have had only one test against measurement (Sakano et al., arXiv:1205.3005)."}, "notes": ["The bands, and so the gap, were made self-consistent with spin–orbit coupling, with no atom moved.", "The crystal has an inversion, which with time reversal keeps every level twofold, so no band's spins are split.", "The remaining notes are on the crystal's structure and ground state.", "The gap in r²SCAN is typically 20 to 30% too narrow, by our tests."], "values": {"r²SCAN_gap_without_the_coupling_eV": 5.87, "r²SCAN_gap_with_the_coupling_eV": 5.87, "valence_top_at": "Γ", "conduction_bottom_at": "Γ", "valence_spin_splitting_meV": 0, "valence_spin_splitting_coefficient_α_eV_Å": 0, "conduction_spin_splitting_meV": 0, "conduction_spin_splitting_coefficient_α_eV_Å": 0}, "structure": {"cell": {"a": 4.704, "b": 12.91, "c": 10.42, "beta": 104.59}, "sites": [["Mg", "4e", 0.051, 0.0103, 0.1552], ["Mg", "4e", 0.0609, 0.7111, 0.5013], ["H", "4e", -0.0107, 0.1811, 0.7574], ["H", "4e", 0.0491, 0.1117, 0.4143], ["H", "4e", 0.3146, 0.1813, 0.84], ["H", "4e", 0.3436, 0.1708, 0.4537], ["H", "4e", 0.3849, 0.6059, 0.8526], ["H", "4e", 0.4337, 0.5653, 0.5251], ["H", "4e", 0.4432, 0.0083, 0.6796], ["P", "4e", 0.4011, 0.6776, 0.2765], ["O", "4e", 0.1226, 0.1469, 0.8357], ["O", "4e", 0.1692, 0.1552, 0.4851], ["O", "4e", 0.2089, 0.5797, 0.2389], ["O", "4e", 0.2259, 0.5639, 0.5166], ["O", "4e", 0.2603, 0.7461, 0.8572], ["O", "4e", 0.2898, 0.1465, 0.142], ["O", "4e", 0.3619, 0.5346, 0.8212], ["O", "4e", 0.4162, 0.7326, 0.1464]], "relaxed_in": "r²SCAN", "starting_structure": "a measured one from the Crystallography Open Database"}, "ground_state": {"method": "r²SCAN", "program": "dft", "energy_above_hull_meV_per_atom": 0, "magnetic_order": "none"}, "notes_on_the_results": {"notes": ["Without the coupling, neither edge is a threefold level that lies clear of the other bands, so no split-off energy is given."]}, "run_times": {"this_property": ["r²SCAN+SOC single point with band energies (72 atoms, 20 k-points, with a search for the band edges over many further k-points): 42 s on 16 vCPUs (AMD EPYC)."]}}